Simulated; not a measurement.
{"film": "amorphous In–Ga oxide (In:Ga = 1:2)", "defect": "one F in place of an O", "series": "F atoms in place of O in amorphous In–Ga oxide (In:Ga = 1:2), from site to site", "method": "Plane-wave PAW DFT in our DFT code, at the one k-point (¼, ¼, ¼) and at the film's own fixed lattice. r²SCAN found the structures, with the middle of a smooth cutoff at 330 eV in the searches and then at 540 eV. HSE06, DD-PBE0 and HISS are single points at those structures, at 510 eV. DD-PBE0 has 1/ε∞ = 0.284 of exact exchange, by the film's calculated ε∞, and HISS is a double range-separated hybrid. An even number of electrons was relaxed without spin, and then tested for a lower magnetic state in r²SCAN, but not in the hybrids. \"HSE06, relaxed\" is no single point, but has each structure converged again in HSE06. At each charge DFT relaxed starting structures about the site. Where a first round of those gave a form of the wanted sort, with an even number of electrons, a learned potential proposed more. The lowest form of that sort was taken, which needn't be the lowest in the cell. Where hops were searched, it then settled, step by step, into any lower minimum that it reaches with its charge kept, either over less than 0.2 eV or, if that minimum is no hop away, by a way no higher than its lowest hop. The film wasn't annealed about it. At +1 it's the ion F⁻ at the chosen O's site, or within 2.5 Å of it. At −1, r²SCAN searched for a form that traps two further electrons on metals, of which one lies within 4.2 Å of that site or of the ion. Where there is none, or the level (+1/−1) lies over the conduction edge, it's a shallow donor as far as this search shows, and any such trap is at most metastable. Its starts had the ion at or beside its site, so that form and level are for an ion that has had no time to diffuse away. Parting into a neutral vacancy and a distant ion is often lower, and is estimated apart, where both were calculated. That adds the vacancy's formation energy to that of the added ion that is its cell's lowest in r²SCAN, with no interaction or barrier. Charge 0 wasn't searched, since all three traps of one electron that we tested gave it to the band in a larger cell. A formation energy has the Fermi level at the same method's conduction edge, counts F from ½F₂ and O from ½O₂ at rest, and has Kumagai and Oba's correction for a charge's images. A level (q/q′) is the Fermi level at which those charges' lowest forms tie. Unless they say otherwise, levels are counted from the same method's conduction edge in the perfect cell, with its atoms at rest, so a positive one is in the band. The valence edge is that cell's highest filled level, and a level under it means that the holes would rather be in the band. Two charges' forms may lie at different places, and what is calculated from both then includes the energy of that move. The edges are from a 2×2×2 mesh through Γ. Electrons that spread over more than a quarter of the atoms are the band's, and give no value. Atoms' charges and spins, lengths and harmonic wavenumbers are r²SCAN's, the last with all but the defect's own atoms held. A free energy adds the ideal gases, those atoms' modes and an O₂'s spin states, less the chosen O's three modes for each O of the film that those atoms include or replace, and no other change in the film's vibrations or edges. To see whether the glass itself had relaxed, each of r²SCAN's forms was undone and relaxed, which can miss a gain. A form one hop away wasn't, and may include one. It's the end of a hop that was recorded, and others may end lower. In, Ga and Zn count as bonded to O, F or N within 2.65, 2.35 and 2.5 Å, and to Cl within 0.35 more. Two anions are bonded within 2.1 Å, or 2.3 with Cl. A metal's count of O leaves out an added O₂. Its bond to O is broken or made if it passes that length by 0.15 Å on both sides. Coordinates are in Å from the middle of the defect's anions, or from the O that has most of a lone hole, as are a form's distances to the chosen site and to other forms. The film's change leaves out any atom that is added or taken out, with its bonds.", "film's_making": "The film is modelled by 8 cubic, periodic and stoichiometric cells of 180 atoms, with no surface and no hydrogen of their own. A learned potential cooled each from a melt, at 10 K/ps from 1,900 to 700 K, at no pressure. r²SCAN relaxed the cells to zero pressure, though a cube keeps a shear stress of about 1 GPa, and aged them: it put a vacancy (neutral, and +2) or a proton at each O, or a hydride beside each metal atom, relaxed, undid that and relaxed again, and kept any form that was over 0.04 eV lower with no O–O or metal–metal bond. A wider search can still find lower ones. A sputtered or ALD film isn't made so, and its structure may differ.", "known_errors": "At 30 sites of ten such defects in three compositions, r²SCAN's search was repeated with up to twice the starts and other random shakes. Of their 55 forms, 51 kept their energy within 0.05 eV. The other four differed by 0.3 to 0.5 eV (20 to 35% of r²SCAN's mean gap), two each way, so a search can miss a lower form. The two that fell were among the five traps beside F or Cl, so the level (+1/−1) may well be too high, there by 0.15 eV. In cells four times as large, relaxed again in r²SCAN at the lower cutoff and with no new search, 55 formation energies moved by 0.13 eV, and 39 levels by 0.12 (root mean squares; both about 9% of that gap). Those of charged added O, of two holes and of two trapped electrons moved by up to 0.5. At the same structures, 16 r²SCAN levels differed in VASP by 0.04 eV, and 47 formation energies by 0.08 (root mean squares; 3 and 6% of that gap). From each method's conduction edge, 27 two-electron levels of added O, and of N, F or Cl in an O's place, lay on average 0.60 eV higher in r²SCAN than in the RPA with G₀W₀'s edge, and 0.42 higher in HSE06 (20 and 14% of G₀W₀'s gap). DD-PBE0's and HISS's differed from the RPA's by 2 and 4% of it (root mean squares).", "lab_check": "No energy or level of this defect in an amorphous film was compared with a measurement, so those and their trends with composition are unchecked. In crystals, the enthalpies of making ZnF₂ and GaF₃ from their metals' oxides and F₂, with O₂ given off, were compared with measured ones, at 298 K and with r²SCAN's harmonic modes. HSE06's were 2.5% off (0.05 eV for each F; a root mean square), within our bar of 0.2 eV, r²SCAN's and DD-PBE0's 3%, and HISS's 6%. In crystalline In₂O₃ and ZnO, r²SCAN's search found no form that traps further electrons. That agrees with measured films of In₂O₃ and (Mg,Zn)O, in which F is a shallow donor, though most of their F gives no carrier. HSE06's gap of amorphous InGaZnO₄ is 21% under measured ones, and DD-PBE0's and HISS's are 8 to 9% over.", "cell": {"atoms": "In24 Ga48 O108", "side_Å": 13.02, "film's_density_g/cm³": 5.82}, "site": "cell 1, site 165 (InGa2), an O that was chosen at random, apart from its cell's others", "that_O_in_the_perfect_film": {"its_metals_(and_how_many_O_each_has)": "Ga at 1.84 Å (4 O), Ga at 1.88 Å (5 O), In at 2.17 Å (6 O)", "Bader_charge_e": -1.3, "electron's_potential_energy_over_the_mean_at_O_eV": 0.01, "atoms_within_3.5_Å_of_it_xyz": "O 0.00 0.00 0.00; Ga -1.14 -0.90 1.12; Ga 0.11 1.85 0.31; In -0.16 -0.02 -2.17; O 0.77 1.58 2.05; O 0.10 2.06 -1.75; O -2.41 -1.54 -0.09; O -2.00 0.45 2.10; O -1.72 2.52 0.08; O -0.29 -2.17 -2.23; O 2.10 -0.31 -2.33; O 3.19 -0.15 0.17; In 2.39 0.25 2.14; O 1.85 -2.64 0.15; O 1.27 -1.39 2.68; Ga 2.84 -1.61 -1.16"}, "cell's_gap_eV": {"r²SCAN": 1.71, "HSE06": 2.76, "DD-PBE0": 3.79, "HISS": 3.72, "HSE06, relaxed": 2.85}, "calculated_static_permittivity_in_the_correction": 12.8, "charges": [{"charge": "+1", "starting_structures": "24", "it_is": "a fluoride ion", "its_anions": [{"atom": "F", "its_metals_(and_how_many_O_each_has)": "Ga at 1.90 Å (3 O), Ga at 2.11 Å (4 O), In at 2.38 Å (5 O)", "Bader_charge_e": -0.79}], "from_the_chosen_site_Å": 0.16, "film's_change": {"furthest_move": "O by 0.31 Å", "bonds_broken": "1 Ga–O"}, "atoms_within_3.5_Å_xyz": "F 0.00 0.00 0.00; Ga -1.22 -0.85 1.18; Ga 0.17 2.10 0.23; In -0.11 0.11 -2.38; O 0.77 1.64 1.90; O 0.32 2.02 -1.66; O -2.36 -1.41 -0.14; O -1.95 0.60 2.04; O -0.27 -2.01 -2.32; O -1.69 2.60 -0.02; O 1.85 -2.49 0.06; O 1.22 -1.26 2.56; O 3.16 0.00 0.06; In 2.45 0.34 2.08; O 2.13 -0.22 -2.45; Ga 2.87 -1.48 -1.26; O -1.30 -2.19 2.37", "its_own_atoms'_wavenumbers_cm⁻¹": [423, 287, 214], "formation_energy_eV": {"r²SCAN": -0.5, "HSE06": -0.27, "DD-PBE0": 0.15, "HISS": 0.09, "HSE06, relaxed": -0.24}, "of_which_the_images'_correction_in_r²SCAN_eV": 0.12, "to_add_for_a_free_energy_eV": {"against": "1 bar of F₂ and 0.2 bar of O₂", "100 °C": -0.07, "250 °C": -0.09, "400 °C": -0.12}}, {"charge": "−1", "starting_structures": "39, of which 26 shared their charge with a band, or had no bond to hold it and 9 trapped their charge on other atoms", "no_form": "Its form didn't keep its charge in place at the full cutoff."}], "levels_from_the_conduction_edge_eV": "None was found: in r²SCAN no form kept further electrons at the defect, though some trapped them further off, or with other bonds among the anions.", "formation_energy_of_this_site's_bare_vacancy,_before_any_settling_elsewhere,_by_charge_eV": {"+2": {"r²SCAN": 2.77, "HSE06": 2.89, "DD-PBE0": 3.79, "HISS": 3.82, "HSE06, relaxed": 2.92}, "0": {"r²SCAN": 4.38, "HSE06": 4.24, "DD-PBE0": 4.33, "HISS": 4.72, "HSE06, relaxed": 4.24}}, "energy_of_filling_it_from_½F₂,_with_electrons_at_the_conduction_edge_eV": {"from charge 0 to +1": {"r²SCAN": -4.87, "HSE06": -4.51, "DD-PBE0": -4.18, "HISS": -4.63, "HSE06, relaxed": -4.47}, "from charge +2 to +1": {"r²SCAN": -3.26, "HSE06": -3.16, "DD-PBE0": -3.64, "HISS": -3.73, "HSE06, relaxed": -3.16}}, "if_it_parts_into_that_vacancy_and_a_distant_ion": {"added_ions_compared_in_this_cell": 2, "formation_energy_of_the_lowest_at_−1_eV": {"r²SCAN": -3.62, "HSE06": -3.63, "DD-PBE0": -4.12, "HISS": -4.33, "HSE06, relaxed": -3.66}, "its_sum_with_the_neutral_vacancy's_eV": {"r²SCAN": 0.76, "HSE06": 0.61, "DD-PBE0": 0.2, "HISS": 0.39, "HSE06, relaxed": 0.58}, "level_(+1/−1)_with_that_sum,_from_the_conduction_edge_eV": {"r²SCAN": 0.63, "HSE06": 0.44, "DD-PBE0": 0.03, "HISS": 0.15, "HSE06, relaxed": 0.41}}, "note_on_the_runs": "A run of rough relaxations has up to four, with the time of all and the steps of the longest.", "run_times": ["rough r²SCAN relaxations of a search, in our DFT code, 28 runs (180 atoms): 104 to 1,549 s each on 4 vCPUs (AMD EPYC, Intel Xeon).", "relaxations with a learned potential, and not DFT (180 atoms): 7 s on one shared H100.", "r²SCAN relaxation and single point, in our DFT code, 3 runs (180 atoms): 210 to 401 s each on 8 vCPUs (AMD EPYC, Intel Xeon).", "single points in HSE06, DD-PBE0, HISS, with the search for lower states, in our DFT code, 2 runs (180 atoms): 49 to 53 s each on one H100.", "HSE06 relaxation and single point, in our DFT code, 2 runs (180 atoms): 23 to 31 s each on one H100.", "r²SCAN force constants by finite differences, in our DFT code, 3 runs (180 atoms): 208 to 277 s each on 8 vCPUs (AMD EPYC).", "the molecule F₂ in each method, with its modes, in our DFT code (2 atoms): 392 s on 8 vCPUs (Intel Xeon).", "the molecule O₂ in each method, in our DFT code (2 atoms): 44 s on one H200.", "rough r²SCAN relaxations of a search, in our DFT code (180 atoms): 9 s on one H200.", "r²SCAN relaxation and single point, in our DFT code (180 atoms): 16 s on one H200.", "single points in HSE06, DD-PBE0, HISS, with the search for lower states, in our DFT code (180 atoms): 53 s on one H200.", "HSE06 relaxation and single point, in our DFT code (180 atoms): 28 s on one H200.", "single points in r²SCAN, HSE06, DD-PBE0, HISS, with the search for lower states, in our DFT code (180 atoms): 131 s on one H200.", "single points in HSE06, with the search for lower states, in our DFT code (180 atoms): 37 s on one H200."]}